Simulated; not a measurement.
{"formula": "Ba3InIr2O9", "space_group": "P6_3/mmc", "property": "Mössbauer parameters", "of": {"nucleus": "193Ir"}, "method": {"name": "r²SCAN", "program": "dft", "known_error": "These runs use the DFT code's usual PAW data, as the ground state did."}, "notes": ["The hyperfine field rests on the calculated magnetic order, leaves out its orbital and dipolar parts, which can be as large, and isn't given as a value. It has hardly been tested at this nucleus, and may be several times off.", "Spin–orbit coupling is left out, which can move the gradients at and beside In and Ir. In our tests it moved some heavy elements' by next to nothing, and Bi's in Bi₂Se₃ by over half.", "The gradients are those of the magnetic state, whose order, uneven filling of the orbitals or slight distortion can give a site a gradient or an asymmetry that the structure's symmetry forbids.", "The remaining notes are on the crystal's structure and ground state.", "Without a U, r²SCAN can turn an insulating oxide or halide with moments into a metal.", "r²SCAN can give a metal moments that are too large, or that the real one lacks, and can choose the wrong order."], "caution": "The crystal's structure or ground state is in some doubt; see the notes after the results.", "structure": {"cell": {"a": 5.827, "c": 14.366}, "sites": [["Ba", "2b", 0, 0, 0.25], ["Ba", "4f", "1/3", "2/3", 0.0876], ["In", "2a", 0, 0, 0], ["Ir", "4f", "1/3", "2/3", 0.6637], ["O", "6h", 0.5088, 0.0176, 0.25], ["O", "12k", 0.1736, 0.3472, 0.5845]], "relaxed_in": "r²SCAN", "starting_structure": "a calculated one from the Materials Project"}, "values": {"sites": {"Ir": {"isomer_shift_mm_per_s": -0.54, "quadrupole_splitting_mm_per_s": 4.96, "Vzz_1e21_V_per_m2": 32.2, "asymmetry": 0, "Vzz_axis": "along c", "contact_hyperfine_field_T": null}}}, "ground_state": {"method": "r²SCAN", "program": "dft", "energy_above_hull_meV_per_atom": 0, "magnetic_order": "antiferromagnetic", "kind_of_order_is_decided_in_this_method": false}, "notes_on_the_results": {"notes": ["The parameters are for atoms at rest. Velocities are for the γ ray of 73 keV. The splitting has the sign of eQVzz, for the ground level's tabulated quadrupole moment Q of +751 mb (Stone, IAEA, INDC(NDS)-0833, 2021).", "At Ir the calculation gives a contact hyperfine field of size 10.9 T.", "By Löwdin's projections in the DFT code, Ir's d orbitals hold 6.94 electrons, and dxy + dx²−y² − (dxz + dyz)/2 − dz² is +0.41, with z along the axis of Vzz. These counts move charge from anions to cations, so they compare only between sites with like neighbours, and to about 0.03 electron. A positive imbalance makes Vzz more positive, but uneven p orbitals, which aren't counted, often outweigh it.", "The isomer shift is against Ir metal, from the density at the nucleus by a straight line that is fitted to the measured shifts of 7 sites. So few sites make the known error itself unsure, and five of them are complex ions, which we calculated in salts of our own choice.", "The remaining notes are on the crystal's structure and ground state.", "The magnetic order is undecided, since the lowest states are too close to rank with confidence."]}, "run_times": {"this_property": ["r²SCAN single point with electric field gradients (30 atoms, 324 k-points, spin-polarised): 5.3 min on 4 vCPUs (Intel Xeon).", "r²SCAN single point with electric field gradients on a coarser k-mesh as a check (30 atoms, 147 k-points, spin-polarised): 2.0 min on 4 vCPUs (Intel Xeon).", "r²SCAN single point (30 atoms, 324 k-points, spin-polarised): 2.1 min on 16 vCPUs (Intel Xeon).", "Together these used 63 vCPU-minutes."]}}